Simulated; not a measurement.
{"formula": "Mo2C", "space_group": "Pbcn", "property": "relaxed structure and ground state", "method": {"name": "PBE", "program": "VASP 6.6.1", "in_general": "The crystal is relaxed with density functional theory in VASP, a plane-wave PAW code, using PBE, a GGA functional, with spin. DFT starts from a learned potential's guess (PET-MAD or PET-OMat) where that lies near the starting structure, and from the starting structure too where the guess goes far. A few collinear magnetic orders are tried wherever a moment survives, and the relaxation keeps the starting symmetry unless such an order lowers it. All this is at 0 K, for perfectly ordered crystals, without zero-point energy, spin–orbit coupling, a Hubbard U or long-range dispersion forces. VASP gives the energies, forces and stresses, and our own optimiser moves the atoms and the cell, with the stress corrected for the finite cutoff."}, "structure": {"cell": {"a": 4.75, "b": 6.059, "c": 5.221}, "sites": [["Mo", "8d", 0.2462, 0.1226, 0.0795], ["C", "4c", 0, 0.3772, 0.25]], "relaxed_in": "PBE", "starting_structure": "a calculated one from the Materials Project", "before_relaxation": {"space_group": "Pbcn", "cell": {"a": 4.729, "b": 6.053, "c": 5.21}, "sites": [["Mo", "8d", 0.2455, 0.122, 0.0795], ["C", "4c", 0, 0.3775, 0.25]]}}, "values": {"volume_Å3_per_atom": 12.52, "density_g_per_cm3": 9.02, "formation_energy_eV_per_atom": -0.14, "band_gap_eV": 0.0, "magnetic_order": "none"}, "notes_on_the_results": {"notes": ["Relaxed Mo₂C: space group Pbcn, 12 atoms in the primitive cell, 12.52 Å³ per atom, 9.02 g/cm³", "Neighbours: Mo has 3 C (1 at 2.10, 1 at 2.11 and 1 at 2.13 Å) and 12 Mo at 2.89 to 3.03 Å. C has 6 Mo (2 at 2.10, 2 at 2.11 and 2 at 2.13 Å) [CMo₆ octahedron].", "Formation energy: −0.140 eV per atom, from bcc Mo (space group Im-3m) and graphite (space group P6_3/mmc).", "Magnetism: no moments. No lower state came from starting with parallel spins.", "Band gap (PBE): none, so it is a metal. The density of states at the Fermi level, averaged over about 0.1 eV, is 0.55 per eV per atom."]}, "run_times": {"this_calculation": ["VASP, PBE single point, 4 runs (12 atoms): from 47 s (160 k-points, light settings) to 1.8 min (300 k-points) on 16 vCPUs (AMD EPYC), summing to 5.0 min.", "The learned potential PET-OMat, finite-difference Hessian to precondition DFT's relaxation (12 atoms): 11 s on 4 vCPUs (Intel Xeon).", "VASP, PBE relaxation (12 atoms, 150 k-points, 3 steps): 7.8 min on 16 vCPUs (Intel Xeon).", "VASP, PBE single point with band energies (12 atoms, 300 k-points, bands at 148 k-points): 3.9 min on 16 vCPUs (AMD EPYC).", "Together these used 4.5 vCPU-hours."]}}